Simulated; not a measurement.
{"material": "TaRu on SiGe(110)", "family": "metallic compounds on silicon and germanium", "design": {"semiconductor": "SiGe", "face": "(110)", "contact": "TaRu"}, "name": "TaRu on SiGe(110)", "semiconductor": "SiGe", "semiconductor_face": "(110)", "contact": "TaRu", "contact_structure": "relaxed from COD 1523017", "contact_space_group": "P4/mmm", "spin": "none, so any magnetic order is left out", "terminating_element": null, "segregated_element": null, "method": "Periodic cells of alternating semiconductor and contact, each with two interfaces and its own orientation of the contact, which takes the strain. The learned potential PET-MAD chose each cell's endings and arrangement. Our DFT code then relaxed all but the semiconductor's middle in r²SCAN (PAW, 480 eV). A barrier joins r²SCAN's Fermi level to the bulk's HSE06 band edges through the electrostatic potential in that middle, with spin–orbit coupling in the valence edge. It and the interface energy are means of the cell's two interfaces. The interface energy is against the bulk semiconductor and the strained contact, whose strain energy is the learned potential's, at the chemical potentials given, which are in the middle of any range that is left free, and against the pure element for any added atoms. That with no reservoir has each cell at the potentials that favour it least, of those that the two crystals allow. A relaxation has settled once its forces are under 0.12 eV/Å and the next step promises under 0.03 eV, or once they are under 0.35 eV/Å and two steps have gained under 0.03 eV.", "check_against_measurements": {"summary": "This method failed its comparison with measurements on such contacts. Against published barriers of 12 compound contacts on Si and Ge, half of them sputtered nitrides and most with one reading, it was 0.30 eV off (root mean square). The difference between two contacts was 0.36 eV off, which is worse than the 0.26 eV of predicting none, and had the right sign in only 7 of 18 pairs that differ by 0.2 eV or more. Three of the nitrides, including the worst miss, had an amorphous layer at the interface, which the calculation lacks, but it fails without them too. SiGe and interface energies are unchecked. So these values are this method's, and aren't known to be a real contact's.", "properties": {}}, "notes": ["every interface is clean and at 0 K; the search lets the outer 3 to 4 Å of each crystal mix, which for a reactive metal can take up most or all of the contact, as that may be only 11 Å thick", "the search is short and can miss the lowest arrangement, and the barriers have no image lowering or band bending", "the k-mesh is shifted to leave out the zone's centre, so states at a band's very edge aren't sampled; a negative barrier means that the Fermi level lies in the band, and its size is rough", "VASP supplied the band edges' small steps from the k-mesh to the true extrema, and the spin–orbit shift", "SiGe is an ordered crystal, which stands for the alloy with equal parts"], "caution": "Some of these results are doubtful; see the notes after them.", "electron_barrier_eV": 0.74, "hole_barrier_eV": 0.29, "hse06_band_gap_eV": 1.03, "interface_energy_J_per_m2": 0.1, "interface_energy_with_no_reservoir_J_per_m2": 0.41, "values_are": "means over the cells", "cells_without_a_result": 0, "barrier_standard_error_eV": 0.07, "barrier_standard_error_is": "from the 0.14 eV by which such a contact's cells usually scatter", "chemical_potentials_against_the_elements_eV": {"Si": 0.01, "Ge": 0.01, "Ta": -0.35, "Ru": -0.35}, "cells": [{"contact_face": "(001)", "contact_strains_percent": [5.1, -0.9], "area_angstrom2": 87.0, "formula": "Ge52Ru45Si53Ta36", "electron_barrier_eV": 0.82, "hole_barrier_eV": 0.22, "interface_energy_J_per_m2": 0.06, "k_mesh": [4, 4, 1], "largest_force_eV_per_angstrom": 0.074, "relaxation_settled": true, "thickest_mixed_layer_angstrom": 0.0, "contact_atoms": 81, "contact_atoms_over_3.6_angstrom_from_the_semiconductors": 45, "structure_from_the_learned_potential": {"lattice_angstrom": [[7.841, 5.545, 0.0], [-7.841, 5.545, 0.0], [2.153, -2.452, 39.622]], "species": ["Ru", "Ru", "Ru", "Ru", "Ru", "Ru", "Ru", "Ru", "Ru", "Ta", "Ta", "Ta", "Ta", "Ta", "Ta", "Ta", "Ta", "Ta", "Ru", "Ru", "Ru", "Ru", "Ru", "Ru", "Ru", "Ru", "Ru", "Si", "Si", "Si", "Si", "Ge", "Ge", "Ge", "Ge", "Ge", "Ge", "Si", "Si", "Ge", "Ge", "Si", "Si", "Si", "Ge", "Si", "Si", "Ge", "Ge", "Si", "Ge", "Si", "Si", "Si", "Si", "Ge", "Ge", "Ge", "Ge", "Si", "Si", "Si", "Si", "Ge", "Ge", "Ge", "Ge", "Si", "Si", "Si", "Si", "Ge", "Ge", "Ge", "Ge", "Si", "Si", "Si", "Si", "Ge", "Ge", "Ge", "Ge", "Si", "Si", "Si", "Si", "Ge", "Ge", "Ge", "Ge", "Si", "Si", "Si", "Si", "Ge", "Ge", "Ge", "Ge", "Si", "Si", "Si", "Si", "Ge", "Ge", "Ge", "Ge", "Ge", "Ge", "Si", "Ge", "Si", "Si", "Ge", "Si", "Si", "Si", "Si", "Ge", "Ge", "Ge", "Ge", "Si", "Ge", "Ge", "Ge", "Ge", "Si", "Si", "Si", "Si", "Si", "Ru", "Ru", "Ru", "Ru", "Ru", "Ru", "Ru", "Ru", "Ru", "Ta", "Ta", "Ta", "Ta", "Ta", "Ta", "Ta", "Ta", "Ta", "Ru", "Ru", "Ru", "Ru", "Ru", "Ru", "Ru", "Ru", "Ru", "Ta", "Ta", "Ta", "Ta", "Ta", "Ta", "Ta", "Ta", "Ta", "Ru", "Ru", "Ru", "Ru", "Ru", "Ru", "Ru", "Ru", "Ru", "Ta", "Ta", "Ta", "Ta", "Ta", "Ta", "Ta", "Ta", "Ta"], "cartesian_positions_angstrom": [[6.146, 4.794, -16.634], [-0.098, 1.878, -16.633], [1.482, 4.487, -16.575], [-3.46, 7.836, -16.578], [-0.993, 6.15, -16.571], [-5.317, 5.496, -16.532], [3.211, 6.95, -16.475], [-2.774, 3.722, -16.495], [0.768, 8.623, -16.454], [2.092, 2.247, -15.112], [3.834, 4.596, -15.217], [5.561, 7.025, -15.138], [0.287, 10.837, -15.001], [-1.483, 8.255, -14.939], [-0.507, 4.04, -14.936], [-3.235, 5.759, -14.773], [1.234, 6.56, -14.748], [2.936, 8.942, -14.545], [1.718, 4.269, -13.492], [-5.625, 5.779, -13.461], [5.979, 4.914, -13.467], [-0.104, 1.874, -13.466], [-3.667, 8.059, -13.465], [3.67, 6.571, -13.478], [-1.018, 6.174, -13.442], [0.454, 8.798, -13.367], [-2.43, 3.501, -13.406], [1.965, 7.486, -12.187], [5.673, 7.053, -12.139], [1.994, 2.236, -12.112], [-1.579, 8.225, -12.087], [-3.837, 4.92, -12.07], [-0.392, 4.145, -11.962], [3.863, 4.563, -11.956], [0.237, 10.765, -11.938], [-1.857, 7.072, -9.881], [1.933, 6.774, -9.862], [-0.085, 5.433, -9.866], [-3.873, 5.738, -9.812], [2.001, 1.567, -9.756], [5.817, 6.834, -9.747], [3.898, 5.407, -9.69], [0.064, 0.156, -9.636], [1.972, 8.285, -7.952], [-3.926, 4.195, -7.934], [-2.001, 2.782, -7.882], [-1.917, 8.318, -7.834], [-0.037, 4.157, -7.837], [0.044, 9.688, -7.831], [1.952, 2.825, -7.773], [3.941, 4.107, -7.734], [-3.924, 5.528, -5.909], [0.006, -0.002, -5.878], [0.002, 5.551, -5.883], [3.93, 5.569, -5.854], [1.969, 6.952, -5.92], [-1.954, 6.923, -5.883], [5.886, 6.946, -5.898], [-5.88, 6.919, -5.868], [-1.96, 8.317, -3.921], [1.96, 2.772, -3.921], [1.96, 8.317, -3.921], [-1.96, 2.772, -3.921], [-3.921, 4.158, -3.921], [0.0, 9.703, -3.921], [0.0, 4.158, -3.921], [3.921, 4.158, -3.921], [0.0, 0.0, -1.96], [3.921, 5.545, -1.96], [-3.921, 5.545, -1.96], [0.0, 5.545, -1.96], [-1.96, 6.931, -1.96], [-5.881, 6.931, -1.96], [1.96, 6.931, -1.96], [5.881, 6.931, -1.96], [1.96, 2.772, 0.0], [-1.96, 2.772, 0.0], [-1.96, 8.317, 0.0], [1.96, 8.317, 0.0], [0.0, 9.703, 0.0], [3.921, 4.158, 0.0], [-3.921, 4.158, 0.0], [0.0, 4.158, 0.0], [3.921, 5.545, 1.96], [0.0, 5.545, 1.96], [-7.841, 5.545, 1.96], [-3.921, 5.545, 1.96], [-5.881, 6.931, 1.96], [5.881, 6.931, 1.96], [-1.96, 6.931, 1.96], [1.96, 6.931, 1.96], [-1.96, 2.772, 3.921], [1.96, 8.317, 3.921], [1.96, 2.772, 3.921], [-1.96, 8.317, 3.921], [3.921, 4.158, 3.921], [0.0, 4.158, 3.921], [0.0, 9.703, 3.921], [-3.921, 4.158, 3.921], [-0.008, 5.501, 5.948], [-3.91, 5.555, 5.868], [3.923, 5.559, 5.87], [-0.016, 0.028, 5.846], [5.884, 6.976, 5.948], [1.954, 6.912, 5.872], [-5.896, 6.931, 5.884], [-1.947, 6.914, 5.864], [0.003, 9.66, 7.724], [3.858, 4.098, 7.765], [2.01, 8.362, 7.776], [-3.867, 4.161, 7.814], [-1.969, 8.347, 7.777], [1.889, 2.761, 7.861], [-0.006, 4.205, 8.026], [-1.957, 2.744, 8.023], [-3.859, 5.679, 9.645], [-0.049, 10.968, 9.68], [3.765, 5.384, 9.742], [-5.951, 6.834, 9.735], [-1.905, 7.076, 9.761], [2.096, 7.13, 9.787], [5.76, 6.692, 9.895], [0.121, 5.779, 9.933], [3.454, 4.207, 11.888], [-0.985, 3.41, 12.094], [-0.039, 10.103, 11.913], [-3.72, 5.18, 11.942], [2.376, 8.185, 12.042], [1.741, 1.576, 12.106], [-1.955, 7.772, 12.086], [0.5, 5.579, 12.283], [5.329, 6.791, 12.333], [1.472, 3.608, 13.391], [0.249, 7.97, 13.376], [-3.484, 3.202, 13.409], [5.619, 4.35, 13.378], [2.872, 6.211, 13.489], [-4.027, 7.453, 13.415], [-5.818, 4.901, 13.421], [-0.287, 1.108, 13.428], [-1.703, 5.712, 13.446], [-1.014, 3.386, 14.951], [0.61, 5.709, 14.999], [5.206, 6.64, 15.027], [3.46, 4.096, 14.968], [2.388, 8.279, 15.007], [1.659, 1.549, 15.015], [-3.675, 5.283, 15.028], [-0.124, 10.152, 15.026], [-1.88, 7.744, 15.058], [1.343, 3.608, 16.57], [-3.357, 3.232, 16.587], [-0.412, 1.119, 16.614], [2.898, 6.196, 16.598], [-1.593, 5.66, 16.619], [0.282, 8.007, 16.651], [5.55, 4.327, 16.633], [-5.809, 4.936, 16.675], [-4.051, 7.422, 16.661], [-1.88, 7.73, 18.474], [-0.217, 10.072, 18.373], [1.565, 1.517, 18.26], [0.686, 5.772, 18.094], [2.499, 8.349, 18.233], [-3.554, 5.356, 18.382], [3.375, 4.065, 18.194], [5.149, 6.591, 18.096], [-1.013, 3.377, 17.993], [-4.265, 7.564, 19.866], [5.326, 4.5, 19.83], [-0.605, 1.266, 19.843], [-1.253, 5.397, 19.826], [0.492, 7.859, 19.823], [-5.801, 4.936, 19.861], [1.168, 3.704, 19.808], [2.91, 6.184, 19.774], [-3.156, 3.088, 19.827], [-1.885, 7.728, 21.406], [-0.286, 10.027, 21.412], [1.52, 1.498, 21.46], [0.782, 5.835, 21.429], [2.566, 8.38, 21.432], [-3.485, 5.414, 21.425], [3.332, 4.069, 21.495], [5.073, 6.503, 21.489], [-1.007, 3.357, 21.445]]}, "structure_relaxed_in_r2scan": {"lattice_angstrom": [[7.841, 5.545, 0.0], [-7.841, 5.545, 0.0], [2.157, -2.451, 39.501]], "species": ["Ru", "Ru", "Ru", "Ru", "Ru", "Ru", "Ru", "Ru", "Ru", "Ta", "Ta", "Ta", "Ta", "Ta", "Ta", "Ta", "Ta", "Ta", "Ru", "Ru", "Ru", "Ru", "Ru", "Ru", "Ru", "Ru", "Ru", "Si", "Si", "Si", "Si", "Ge", "Ge", "Ge", "Ge", "Ge", "Ge", "Si", "Si", "Ge", "Ge", "Si", "Si", "Si", "Ge", "Si", "Si", "Ge", "Ge", "Si", "Ge", "Si", "Si", "Si", "Si", "Ge", "Ge", "Ge", "Ge", "Si", "Si", "Si", "Si", "Ge", "Ge", "Ge", "Ge", "Si", "Si", "Si", "Si", "Ge", "Ge", "Ge", "Ge", "Si", "Si", "Si", "Si", "Ge", "Ge", "Ge", "Ge", "Si", "Si", "Si", "Si", "Ge", "Ge", "Ge", "Ge", "Si", "Si", "Si", "Si", "Ge", "Ge", "Ge", "Ge", "Si", "Si", "Si", "Si", "Ge", "Ge", "Ge", "Ge", "Ge", "Ge", "Si", "Ge", "Si", "Si", "Ge", "Si", "Si", "Si", "Si", "Ge", "Ge", "Ge", "Ge", "Si", "Ge", "Ge", "Ge", "Ge", "Si", "Si", "Si", "Si", "Si", "Ru", "Ru", "Ru", "Ru", "Ru", "Ru", "Ru", "Ru", "Ru", "Ta", "Ta", "Ta", "Ta", "Ta", "Ta", "Ta", "Ta", "Ta", "Ru", "Ru", "Ru", "Ru", "Ru", "Ru", "Ru", "Ru", "Ru", "Ta", "Ta", "Ta", "Ta", "Ta", "Ta", "Ta", "Ta", "Ta", "Ru", "Ru", "Ru", "Ru", "Ru", "Ru", "Ru", "Ru", "Ru", "Ta", "Ta", "Ta", "Ta", "Ta", "Ta", "Ta", "Ta", "Ta"], "cartesian_positions_angstrom": [[6.178, 4.793, -16.62], [-0.106, 1.872, -16.604], [1.431, 4.489, -16.58], [-3.412, 7.836, -16.576], [-0.996, 6.14, -16.546], [-5.313, 5.538, -16.541], [3.165, 6.957, -16.5], [-2.757, 3.706, -16.502], [0.766, 8.645, -16.484], [2.111, 2.283, -15.102], [3.839, 4.596, -15.265], [5.546, 6.984, -15.107], [0.313, 10.83, -14.953], [-1.471, 8.264, -14.92], [-0.51, 4.033, -14.897], [-3.241, 5.752, -14.791], [1.236, 6.56, -14.754], [2.926, 8.932, -14.566], [1.749, 4.237, -13.444], [-5.603, 5.81, -13.422], [5.978, 4.907, -13.406], [-0.098, 1.879, -13.4], [-3.684, 8.097, -13.433], [3.664, 6.554, -13.431], [-1.05, 6.177, -13.483], [0.446, 8.791, -13.3], [-2.443, 3.482, -13.368], [1.953, 7.461, -12.164], [5.666, 7.047, -12.092], [2.013, 2.253, -12.051], [-1.59, 8.211, -12.06], [-3.805, 4.939, -12.052], [-0.405, 4.134, -11.955], [3.861, 4.547, -11.914], [0.218, 10.798, -11.928], [-1.87, 7.09, -9.876], [1.93, 6.77, -9.833], [-0.094, 5.421, -9.86], [-3.883, 5.735, -9.783], [1.997, 1.571, -9.728], [5.808, 6.829, -9.716], [3.891, 5.395, -9.668], [0.059, 0.153, -9.62], [1.964, 8.288, -7.922], [-3.926, 4.186, -7.912], [-1.998, 2.788, -7.86], [-1.921, 8.318, -7.81], [-0.036, 4.159, -7.818], [0.038, 9.684, -7.822], [1.949, 2.827, -7.742], [3.935, 4.101, -7.713], [-3.931, 5.534, -5.9], [0.002, -0.002, -5.874], [-0.002, 5.554, -5.873], [3.932, 5.567, -5.846], [1.968, 6.942, -5.908], [-1.96, 6.918, -5.871], [5.883, 6.942, -5.891], [-5.89, 6.916, -5.856], [-1.96, 8.317, -3.921], [1.96, 2.772, -3.921], [1.96, 8.317, -3.921], [-1.96, 2.772, -3.921], [-3.921, 4.158, -3.921], [0.0, 9.703, -3.921], [0.0, 4.158, -3.921], [3.921, 4.158, -3.921], [0.0, 0.0, -1.96], [3.921, 5.545, -1.96], [-3.921, 5.545, -1.96], [0.0, 5.545, -1.96], [-1.96, 6.931, -1.96], [-5.881, 6.931, -1.96], [1.96, 6.931, -1.96], [5.881, 6.931, -1.96], [1.96, 2.772, 0.0], [-1.96, 2.772, 0.0], [-1.96, 8.317, 0.0], [1.96, 8.317, 0.0], [0.0, 9.703, 0.0], [3.921, 4.158, 0.0], [-3.921, 4.158, 0.0], [0.0, 4.158, 0.0], [3.921, 5.545, 1.96], [0.0, 5.545, 1.96], [-7.841, 5.545, 1.96], [-3.921, 5.545, 1.96], [-5.881, 6.931, 1.96], [5.881, 6.931, 1.96], [-1.96, 6.931, 1.96], [1.96, 6.931, 1.96], [-1.96, 2.772, 3.921], [1.96, 8.317, 3.921], [1.96, 2.772, 3.921], [-1.96, 8.317, 3.921], [3.921, 4.158, 3.921], [0.0, 4.158, 3.921], [0.0, 9.703, 3.921], [-3.921, 4.158, 3.921], [-0.012, 5.513, 5.939], [-3.908, 5.56, 5.86], [3.925, 5.561, 5.862], [-0.009, 0.021, 5.838], [5.89, 6.963, 5.938], [1.955, 6.909, 5.863], [-5.898, 6.923, 5.872], [-1.953, 6.915, 5.852], [0.005, 9.656, 7.711], [3.856, 4.093, 7.744], [2.019, 8.373, 7.749], [-3.86, 4.163, 7.8], [-1.968, 8.355, 7.746], [1.891, 2.764, 7.828], [-0.002, 4.205, 8.017], [-1.961, 2.736, 8.003], [-3.858, 5.68, 9.628], [-0.048, 10.963, 9.659], [3.756, 5.365, 9.728], [-5.95, 6.832, 9.699], [-1.904, 7.086, 9.731], [2.113, 7.162, 9.773], [5.756, 6.673, 9.879], [0.128, 5.809, 9.9], [3.445, 4.141, 11.865], [-0.985, 3.411, 12.126], [-0.04, 10.089, 11.879], [-3.696, 5.193, 11.933], [2.387, 8.222, 11.999], [1.734, 1.585, 12.06], [-1.936, 7.788, 12.032], [0.559, 5.651, 12.246], [5.285, 6.726, 12.311], [1.462, 3.616, 13.346], [0.23, 7.981, 13.335], [-3.488, 3.192, 13.364], [5.658, 4.34, 13.344], [2.848, 6.224, 13.432], [-4.015, 7.478, 13.383], [-5.816, 4.898, 13.381], [-0.272, 1.092, 13.358], [-1.697, 5.742, 13.386], [-1.008, 3.396, 15.01], [0.576, 5.663, 15.011], [5.25, 6.692, 15.036], [3.469, 4.127, 14.922], [2.382, 8.263, 14.977], [1.672, 1.559, 14.986], [-3.677, 5.269, 15.0], [-0.106, 10.174, 15.002], [-1.881, 7.729, 15.035], [1.405, 3.58, 16.562], [-3.395, 3.264, 16.594], [-0.376, 1.087, 16.609], [2.915, 6.198, 16.567], [-1.635, 5.706, 16.617], [0.276, 8.01, 16.627], [5.57, 4.335, 16.596], [-5.804, 4.931, 16.649], [-4.039, 7.451, 16.634], [-1.875, 7.748, 18.468], [-0.22, 10.043, 18.348], [1.584, 1.508, 18.202], [0.666, 5.725, 18.034], [2.48, 8.331, 18.179], [-3.546, 5.399, 18.346], [3.396, 4.099, 18.155], [5.18, 6.655, 18.032], [-0.995, 3.384, 17.921], [-4.272, 7.579, 19.799], [5.338, 4.517, 19.782], [-0.601, 1.255, 19.796], [-1.244, 5.41, 19.78], [0.511, 7.861, 19.77], [-5.791, 4.934, 19.798], [1.171, 3.69, 19.748], [2.934, 6.206, 19.746], [-3.164, 3.12, 19.773], [-1.877, 7.725, 21.351], [-0.303, 9.986, 21.375], [1.519, 1.49, 21.395], [0.804, 5.835, 21.352], [2.573, 8.403, 21.374], [-3.453, 5.458, 21.381], [3.312, 4.064, 21.409], [5.074, 6.521, 21.422], [-0.987, 3.366, 21.362]]}}, {"contact_face": "(100)", "contact_strains_percent": [-0.9, -5.5], "area_angstrom2": 87.0, "formula": "Ge52Ru45Si52Ta36", "electron_barrier_eV": 0.76, "hole_barrier_eV": 0.28, "interface_energy_J_per_m2": 0.12, "k_mesh": [4, 4, 1], "largest_force_eV_per_angstrom": 0.088, "relaxation_settled": true, "thickest_mixed_layer_angstrom": 0.0, "contact_atoms": 81, "contact_atoms_over_3.6_angstrom_from_the_semiconductors": 45, "structure_from_the_learned_potential": {"lattice_angstrom": [[7.841, 5.545, 0.0], [-7.841, 5.545, 0.0], [3.93, -0.014, 39.607]], "species": ["Ru", "Ru", "Ru", "Ru", "Ru", "Ru", "Ru", "Ru", "Ru", "Ta", "Ta", "Ta", "Ta", "Ta", "Ta", "Ta", "Ta", "Ta", "Ru", "Ru", "Ru", "Ru", "Ru", "Ru", "Ru", "Ru", "Ru", "Si", "Si", "Si", "Si", "Ge", "Ge", "Ge", "Ge", "Ge", "Ge", "Si", "Si", "Ge", "Ge", "Si", "Si", "Si", "Ge", "Si", "Si", "Ge", "Ge", "Si", "Ge", "Si", "Si", "Si", "Si", "Ge", "Ge", "Ge", "Ge", "Si", "Si", "Si", "Si", "Ge", "Ge", "Ge", "Ge", "Si", "Si", "Si", "Si", "Ge", "Ge", "Ge", "Ge", "Si", "Si", "Si", "Si", "Ge", "Ge", "Ge", "Ge", "Si", "Si", "Si", "Si", "Ge", "Ge", "Ge", "Ge", "Si", "Si", "Si", "Si", "Ge", "Ge", "Ge", "Ge", "Si", "Si", "Si", "Si", "Ge", "Ge", "Ge", "Ge", "Ge", "Si", "Ge", "Ge", "Si", "Si", "Ge", "Si", "Si", "Si", "Ge", "Ge", "Si", "Si", "Ge", "Ge", "Ge", "Ge", "Ge", "Ge", "Si", "Si", "Si", "Si", "Ru", "Ru", "Ru", "Ru", "Ru", "Ru", "Ru", "Ru", "Ru", "Ta", "Ta", "Ta", "Ta", "Ta", "Ta", "Ta", "Ta", "Ta", "Ru", "Ru", "Ru", "Ru", "Ru", "Ru", "Ru", "Ru", "Ru", "Ta", "Ta", "Ta", "Ta", "Ta", "Ta", "Ta", "Ta", "Ta", "Ru", "Ru", "Ru", "Ru", "Ru", "Ru", "Ru", "Ru", "Ru", "Ta", "Ta", "Ta", "Ta", "Ta", "Ta", "Ta", "Ta", "Ta"], "cartesian_positions_angstrom": [[-6.017, 4.903, -16.648], [0.159, 1.918, -16.643], [-1.575, 4.425, -16.59], [3.541, 7.924, -16.588], [0.985, 6.174, -16.579], [-3.344, 6.848, -16.512], [5.298, 5.482, -16.512], [-0.773, 8.634, -16.491], [2.741, 3.717, -16.497], [-2.048, 2.209, -15.118], [-3.823, 4.586, -15.092], [-5.595, 7.069, -15.053], [-0.271, 10.841, -15.049], [1.494, 8.274, -14.963], [0.475, 4.073, -14.938], [-1.261, 6.576, -14.784], [3.239, 5.772, -14.779], [-2.936, 8.941, -14.571], [-1.714, 4.273, -13.474], [-5.972, 4.92, -13.454], [5.644, 5.773, -13.465], [0.104, 1.884, -13.447], [3.681, 8.057, -13.449], [-3.674, 6.589, -13.448], [1.003, 6.193, -13.473], [-0.446, 8.804, -13.397], [2.416, 3.531, -13.4], [-1.929, 7.483, -12.198], [-5.674, 7.086, -12.107], [-1.993, 2.228, -12.101], [1.574, 8.215, -12.097], [3.86, 4.92, -12.077], [0.404, 4.18, -11.953], [-3.862, 4.567, -11.928], [-0.23, 10.758, -11.941], [1.868, 7.076, -9.882], [-1.911, 6.781, -9.868], [0.098, 5.434, -9.848], [3.884, 5.737, -9.815], [-1.987, 1.562, -9.75], [-5.809, 6.836, -9.73], [-3.881, 5.421, -9.674], [-0.052, 0.147, -9.637], [-1.961, 8.286, -7.955], [3.937, 4.196, -7.934], [2.006, 2.785, -7.87], [1.927, 8.319, -7.833], [-0.032, 9.688, -7.828], [0.044, 4.155, -7.825], [-1.947, 2.823, -7.768], [-3.932, 4.111, -7.726], [-3.924, 5.573, -5.848], [0.001, -0.002, -5.874], [0.004, 5.553, -5.878], [3.931, 5.528, -5.909], [1.966, 6.924, -5.882], [-1.959, 6.955, -5.92], [5.89, 6.919, -5.865], [-5.878, 6.947, -5.893], [-1.96, 8.317, -3.921], [1.96, 2.772, -3.921], [1.96, 8.317, -3.921], [-1.96, 2.772, -3.921], [-3.921, 4.158, -3.921], [0.0, 9.703, -3.921], [0.0, 4.158, -3.921], [3.921, 4.158, -3.921], [0.0, 0.0, -1.96], [3.921, 5.545, -1.96], [-3.921, 5.545, -1.96], [0.0, 5.545, -1.96], [-1.96, 6.931, -1.96], [-5.881, 6.931, -1.96], [1.96, 6.931, -1.96], [5.881, 6.931, -1.96], [1.96, 2.772, 0.0], [-1.96, 2.772, 0.0], [-1.96, 8.317, 0.0], [1.96, 8.317, 0.0], [0.0, 9.703, 0.0], [3.921, 4.158, 0.0], [-3.921, 4.158, 0.0], [0.0, 4.158, 0.0], [3.921, 5.545, 1.96], [0.0, 5.545, 1.96], [-7.841, 5.545, 1.96], [-3.921, 5.545, 1.96], [-5.881, 6.931, 1.96], [5.881, 6.931, 1.96], [-1.96, 6.931, 1.96], [1.96, 6.931, 1.96], [-1.96, 2.772, 3.921], [1.96, 8.317, 3.921], [1.96, 2.772, 3.921], [-1.96, 8.317, 3.921], [3.921, 4.158, 3.921], [0.0, 4.158, 3.921], [0.0, 9.703, 3.921], [-3.921, 4.158, 3.921], [-0.008, 5.569, 5.851], [-3.924, 5.54, 5.878], [3.919, 5.55, 5.88], [0.005, -0.02, 5.911], [5.881, 6.921, 5.882], [1.956, 6.952, 5.921], [-5.877, 6.917, 5.866], [-1.961, 6.944, 5.893], [-0.02, 4.104, 7.73], [1.964, 2.816, 7.773], [-3.964, 4.138, 7.83], [3.954, 4.149, 7.828], [-2.004, 2.77, 7.835], [-1.925, 8.322, 7.875], [0.003, 9.735, 7.938], [1.948, 8.281, 7.956], [-3.984, 5.68, 9.646], [0.029, 5.41, 9.681], [-1.899, 6.823, 9.735], [1.924, 1.551, 9.753], [-0.049, 0.184, 9.823], [4.008, 5.424, 9.853], [1.998, 6.772, 9.869], [-2.064, 1.522, 9.88], [-4.162, 5.198, 11.947], [0.051, 4.556, 11.933], [4.315, 4.174, 11.964], [-0.073, 10.457, 12.089], [-2.354, 2.652, 12.1], [1.92, 2.216, 12.105], [-1.764, 7.077, 12.115], [1.977, 7.477, 12.204], [-4.372, 3.242, 13.405], [-1.515, 9.063, 13.413], [4.922, 6.179, 13.49], [-0.249, 2.498, 13.461], [0.236, 6.577, 13.458], [-3.828, 7.415, 13.463], [-2.062, 4.907, 13.465], [-6.126, 5.757, 13.477], [2.192, 4.259, 13.488], [0.978, 8.93, 14.578], [7.154, 5.763, 14.795], [2.658, 6.559, 14.789], [4.39, 4.058, 14.954], [-2.428, 2.715, 14.976], [-4.194, 5.275, 15.054], [-1.682, 7.058, 15.066], [0.086, 4.581, 15.096], [1.866, 2.194, 15.116], [3.144, 8.619, 16.494], [-1.18, 9.251, 16.505], [0.579, 6.842, 16.51], [-6.453, 5.479, 16.529], [4.901, 6.16, 16.59], [-0.364, 2.382, 16.604], [2.327, 4.4, 16.605], [-3.783, 7.44, 16.657], [-2.104, 4.889, 16.66], [4.52, 3.99, 18.176], [1.804, 2.215, 18.357], [7.082, 5.829, 18.131], [2.725, 6.497, 18.134], [0.17, 4.561, 18.34], [-2.558, 2.796, 18.182], [0.987, 8.925, 18.094], [-1.5, 6.973, 18.248], [-4.372, 5.358, 18.267], [-1.169, 9.239, 19.804], [-3.621, 7.505, 19.808], [-6.613, 5.397, 19.8], [4.906, 6.161, 19.806], [2.523, 4.479, 19.812], [-0.555, 2.296, 19.808], [3.135, 8.628, 19.812], [0.721, 6.903, 19.819], [-2.225, 4.834, 19.812], [4.53, 3.991, 21.44], [1.814, 2.207, 21.28], [7.093, 5.828, 21.48], [2.738, 6.498, 21.486], [0.186, 4.543, 21.283], [-2.548, 2.797, 21.436], [0.992, 8.934, 21.522], [-1.495, 6.971, 21.361], [-4.374, 5.368, 21.359]]}, "structure_relaxed_in_r2scan": {"lattice_angstrom": [[7.841, 5.545, 0.0], [-7.841, 5.545, 0.0], [3.918, -0.002, 39.513]], "species": ["Ru", "Ru", "Ru", "Ru", "Ru", "Ru", "Ru", "Ru", "Ru", "Ta", "Ta", "Ta", "Ta", "Ta", "Ta", "Ta", "Ta", "Ta", "Ru", "Ru", "Ru", "Ru", "Ru", "Ru", "Ru", "Ru", "Ru", "Si", "Si", "Si", "Si", "Ge", "Ge", "Ge", "Ge", "Ge", "Ge", "Si", "Si", "Ge", "Ge", "Si", "Si", "Si", "Ge", "Si", "Si", "Ge", "Ge", "Si", "Ge", "Si", "Si", "Si", "Si", "Ge", "Ge", "Ge", "Ge", "Si", "Si", "Si", "Si", "Ge", "Ge", "Ge", "Ge", "Si", "Si", "Si", "Si", "Ge", "Ge", "Ge", "Ge", "Si", "Si", "Si", "Si", "Ge", "Ge", "Ge", "Ge", "Si", "Si", "Si", "Si", "Ge", "Ge", "Ge", "Ge", "Si", "Si", "Si", "Si", "Ge", "Ge", "Ge", "Ge", "Si", "Si", "Si", "Si", "Ge", "Ge", "Ge", "Ge", "Ge", "Si", "Ge", "Ge", "Si", "Si", "Ge", "Si", "Si", "Si", "Ge", "Ge", "Si", "Si", "Ge", "Ge", "Ge", "Ge", "Ge", "Ge", "Si", "Si", "Si", "Si", "Ru", "Ru", "Ru", "Ru", "Ru", "Ru", "Ru", "Ru", "Ru", "Ta", "Ta", "Ta", "Ta", "Ta", "Ta", "Ta", "Ta", "Ta", "Ru", "Ru", "Ru", "Ru", "Ru", "Ru", "Ru", "Ru", "Ru", "Ta", "Ta", "Ta", "Ta", "Ta", "Ta", "Ta", "Ta", "Ta", "Ru", "Ru", "Ru", "Ru", "Ru", "Ru", "Ru", "Ru", "Ru", "Ta", "Ta", "Ta", "Ta", "Ta", "Ta", "Ta", "Ta", "Ta"], "cartesian_positions_angstrom": [[-6.004, 4.904, -16.657], [0.159, 1.89, -16.65], [-1.592, 4.363, -16.62], [3.583, 7.97, -16.617], [0.994, 6.162, -16.582], [-3.356, 6.775, -16.531], [5.342, 5.546, -16.536], [-0.734, 8.644, -16.513], [2.722, 3.689, -16.52], [-2.038, 2.194, -15.09], [-3.823, 4.591, -15.063], [-5.587, 7.071, -15.04], [-0.26, 10.81, -15.027], [1.517, 8.263, -14.963], [0.466, 4.077, -14.926], [-1.284, 6.604, -14.8], [3.276, 5.725, -14.807], [-2.928, 8.926, -14.628], [-1.743, 4.221, -13.451], [-5.966, 4.911, -13.404], [5.646, 5.786, -13.432], [0.101, 1.875, -13.412], [3.708, 8.084, -13.425], [-3.681, 6.57, -13.395], [1.029, 6.195, -13.552], [-0.418, 8.793, -13.35], [2.4, 3.515, -13.36], [-1.923, 7.483, -12.187], [-5.678, 7.068, -12.073], [-1.992, 2.23, -12.047], [1.581, 8.198, -12.084], [3.84, 4.93, -12.072], [0.409, 4.172, -11.958], [-3.86, 4.539, -11.894], [-0.224, 10.772, -11.937], [1.868, 7.089, -9.888], [-1.921, 6.785, -9.853], [0.091, 5.423, -9.851], [3.879, 5.729, -9.798], [-1.995, 1.556, -9.728], [-5.816, 6.826, -9.706], [-3.884, 5.411, -9.664], [-0.059, 0.138, -9.627], [-1.964, 8.285, -7.928], [3.927, 4.188, -7.918], [1.998, 2.79, -7.856], [1.924, 8.317, -7.82], [-0.036, 9.679, -7.822], [0.038, 4.16, -7.816], [-1.946, 2.826, -7.749], [-3.932, 4.102, -7.718], [-3.933, 5.564, -5.847], [0.001, -0.003, -5.876], [0.0, 5.556, -5.872], [3.933, 5.535, -5.903], [1.961, 6.92, -5.875], [-1.971, 6.943, -5.909], [5.893, 6.918, -5.859], [-5.881, 6.944, -5.89], [-1.96, 8.317, -3.921], [1.96, 2.772, -3.921], [1.96, 8.317, -3.921], [-1.96, 2.772, -3.921], [-3.921, 4.158, -3.921], [0.0, 9.703, -3.921], [0.0, 4.158, -3.921], [3.921, 4.158, -3.921], [0.0, 0.0, -1.96], [3.921, 5.545, -1.96], [-3.921, 5.545, -1.96], [0.0, 5.545, -1.96], [-1.96, 6.931, -1.96], [-5.881, 6.931, -1.96], [1.96, 6.931, -1.96], [5.881, 6.931, -1.96], [1.96, 2.772, 0.0], [-1.96, 2.772, 0.0], [-1.96, 8.317, 0.0], [1.96, 8.317, 0.0], [0.0, 9.703, 0.0], [3.921, 4.158, 0.0], [-3.921, 4.158, 0.0], [0.0, 4.158, 0.0], [3.921, 5.545, 1.96], [0.0, 5.545, 1.96], [-7.841, 5.545, 1.96], [-3.921, 5.545, 1.96], [-5.881, 6.931, 1.96], [5.881, 6.931, 1.96], [-1.96, 6.931, 1.96], [1.96, 6.931, 1.96], [-1.96, 2.772, 3.921], [1.96, 8.317, 3.921], [1.96, 2.772, 3.921], [-1.96, 8.317, 3.921], [3.921, 4.158, 3.921], [0.0, 4.158, 3.921], [0.0, 9.703, 3.921], [-3.921, 4.158, 3.921], [-0.012, 5.564, 5.847], [-3.922, 5.54, 5.876], [3.922, 5.554, 5.872], [0.009, -0.01, 5.902], [5.879, 6.922, 5.875], [1.95, 6.942, 5.908], [-5.871, 6.916, 5.859], [-1.962, 6.942, 5.889], [-0.015, 4.102, 7.718], [1.971, 2.825, 7.749], [-3.961, 4.136, 7.824], [3.957, 4.158, 7.815], [-2.0, 2.772, 7.82], [-1.924, 8.334, 7.856], [0.005, 9.733, 7.917], [1.954, 8.284, 7.926], [-3.983, 5.686, 9.627], [0.034, 5.408, 9.666], [-1.896, 6.825, 9.705], [1.921, 1.559, 9.731], [-0.044, 0.184, 9.797], [4.008, 5.421, 9.851], [1.996, 6.785, 9.851], [-2.056, 1.543, 9.888], [-4.146, 5.237, 11.938], [0.06, 4.534, 11.898], [4.324, 4.168, 11.956], [-0.077, 10.469, 12.067], [-2.34, 2.658, 12.081], [1.922, 2.237, 12.052], [-1.762, 7.06, 12.074], [1.992, 7.484, 12.182], [-4.346, 3.254, 13.342], [-1.518, 9.054, 13.351], [4.946, 6.195, 13.541], [-0.22, 2.543, 13.431], [0.241, 6.563, 13.391], [-3.822, 7.421, 13.412], [-2.05, 4.912, 13.405], [-6.124, 5.794, 13.432], [2.176, 4.224, 13.455], [0.989, 8.928, 14.613], [7.188, 5.726, 14.799], [2.641, 6.603, 14.79], [4.395, 4.07, 14.918], [-2.415, 2.723, 14.953], [-4.194, 5.276, 15.023], [-1.658, 7.059, 15.041], [0.1, 4.586, 15.095], [1.87, 2.209, 15.115], [3.179, 8.646, 16.508], [-1.196, 9.234, 16.513], [0.588, 6.798, 16.519], [-6.437, 5.532, 16.53], [4.911, 6.162, 16.576], [-0.386, 2.39, 16.607], [2.372, 4.398, 16.609], [-3.752, 7.442, 16.647], [-2.116, 4.887, 16.655], [4.536, 4.004, 18.126], [1.801, 2.233, 18.315], [7.082, 5.8, 18.089], [2.738, 6.528, 18.084], [0.178, 4.558, 18.307], [-2.557, 2.778, 18.132], [0.989, 8.932, 18.039], [-1.466, 6.949, 18.236], [-4.39, 5.384, 18.243], [-1.171, 9.22, 19.76], [-3.611, 7.523, 19.751], [-6.635, 5.404, 19.758], [4.911, 6.164, 19.76], [2.538, 4.488, 19.754], [-0.557, 2.297, 19.751], [3.152, 8.653, 19.757], [0.778, 6.921, 19.764], [-2.246, 4.807, 19.75], [4.529, 4.003, 21.384], [1.816, 2.217, 21.157], [7.085, 5.805, 21.426], [2.739, 6.526, 21.433], [0.174, 4.557, 21.155], [-2.549, 2.782, 21.379], [0.992, 8.934, 21.481], [-1.48, 6.956, 21.258], [-4.376, 5.374, 21.263]]}}, {"contact_face": "(111)", "contact_strains_percent": [2.9, -2.3], "area_angstrom2": 87.0, "formula": "Ge51Ru41Si51Ta34", "electron_barrier_eV": 0.64, "hole_barrier_eV": 0.4, "interface_energy_J_per_m2": 0.21, "rough_electron_barriers_at_the_semiconductors_upper_and_lower_faces_from_the_field_in_its_middle_eV": [0.5, 0.77], "k_mesh": [4, 2, 1], "largest_force_eV_per_angstrom": 0.103, "relaxation_settled": true, "thickest_mixed_layer_angstrom": 1.5, "contact_atoms": 75, "contact_atoms_over_3.6_angstrom_from_the_semiconductors": 41, "structure_from_the_learned_potential": {"lattice_angstrom": [[-7.841, 0.0, 0.0], [-3.921, -11.089, 0.0], [0.367, -1.714, 38.016]], "species": ["Ta", "Ta", "Ta", "Ta", "Ta", "Ru", "Ru", "Ru", "Ru", "Ru", "Ta", "Ta", "Ta", "Ta", "Ta", "Ru", "Ru", "Ru", "Ru", "Ru", "Si", "Si", "Ge", "Si", "Ge", "Ge", "Ge", "Si", "Ru", "Ge", "Ge", "Ge", "Si", "Ge", "Si", "Si", "Ge", "Si", "Si", "Si", "Si", "Ge", "Si", "Ge", "Ge", "Ge", "Si", "Si", "Si", "Si", "Ge", "Ge", "Ge", "Ge", "Si", "Si", "Si", "Si", "Ge", "Ge", "Ge", "Ge", "Si", "Si", "Si", "Si", "Ge", "Ge", "Ge", "Ge", "Si", "Si", "Si", "Si", "Ge", "Ge", "Ge", "Ge", "Si", "Si", "Si", "Si", "Ge", "Ge", "Ge", "Ge", "Si", "Si", "Si", "Si", "Ge", "Ge", "Ge", "Ge", "Si", "Si", "Si", "Si", "Ge", "Ge", "Ge", "Ge", "Ge", "Si", "Si", "Ge", "Si", "Ge", "Si", "Ge", "Si", "Si", "Ge", "Ge", "Si", "Ge", "Ge", "Si", "Ge", "Ge", "Si", "Si", "Ru", "Ru", "Ru", "Ru", "Ru", "Ta", "Ta", "Ta", "Ta", "Si", "Ru", "Ru", "Ru", "Ru", "Ru", "Ta", "Ta", "Ta", "Ta", "Ta", "Ru", "Ru", "Ru", "Ru", "Ru", "Ta", "Ta", "Ta", "Ta", "Ta", "Ru", "Ru", "Ru", "Ru", "Ru", "Ta", "Ta", "Ta", "Ta", "Ta", "Ru", "Ru", "Ru", "Ru", "Ru", "Ta", "Ta", "Ta", "Ta", "Ta", "Ru", "Ru", "Ru", "Ru", "Ru"], "cartesian_positions_angstrom": [[-3.4, -1.012, -16.402], [-3.386, -5.37, -16.368], [-7.441, -7.68, -16.17], [-7.372, -3.192, -16.074], [-11.31, -9.777, -16.134], [-2.124, -3.16, -15.464], [-6.071, -9.838, -15.449], [-10.053, -7.606, -15.385], [-6.021, -0.999, -15.32], [-6.032, -5.381, -15.325], [-0.804, -0.96, -14.239], [-8.752, -9.963, -14.235], [-4.792, -7.578, -14.261], [-8.696, -5.465, -14.146], [-4.683, -3.113, -14.107], [-3.355, -5.263, -13.819], [-3.267, -0.943, -13.8], [-7.572, -7.852, -13.667], [-7.538, -3.154, -13.566], [-3.55, -9.777, -13.601], [-6.083, -9.936, -13.002], [-2.104, -3.271, -12.851], [-5.881, -5.477, -12.748], [-9.636, -8.632, -12.051], [-7.148, -0.81, -11.995], [-3.347, -6.832, -11.893], [-4.595, -1.107, -11.789], [-5.946, -3.122, -11.751], [-5.533, -8.039, -11.785], [-7.65, -6.897, -11.421], [-2.096, -3.96, -10.093], [-5.83, -9.725, -9.948], [-7.755, 0.036, -9.809], [-9.705, -9.651, -9.797], [-3.897, -5.595, -9.832], [-3.902, -0.017, -9.75], [-5.914, -4.248, -9.666], [-8.034, -5.392, -9.663], [-1.963, -2.784, -7.955], [-5.89, -8.33, -7.936], [-9.791, -8.3, -7.838], [-7.828, -1.398, -7.879], [-5.862, -2.77, -7.801], [-3.916, -6.946, -7.854], [-7.854, -6.912, -7.805], [-3.9, -1.392, -7.805], [-7.842, -5.532, -5.86], [-3.907, -5.551, -5.894], [-3.913, 0.016, -5.869], [-0.013, -0.007, -5.902], [-9.808, -9.709, -5.888], [-5.88, -9.675, -5.913], [-5.868, -4.168, -5.859], [-1.955, -4.136, -5.928], [-5.881, -2.772, -3.921], [-1.96, -2.772, -3.921], [-5.881, -8.317, -3.921], [-9.802, -8.317, -3.921], [-7.841, -6.931, -3.921], [-3.921, -6.931, -3.921], [-3.921, -1.386, -3.921], [-7.841, -1.386, -3.921], [-3.921, 0.0, -1.96], [0.0, 0.0, -1.96], [-3.921, -5.545, -1.96], [-7.841, -5.545, -1.96], [-5.881, -4.158, -1.96], [-1.96, -4.158, -1.96], [-5.881, -9.703, -1.96], [-9.802, -9.703, -1.96], [-5.881, -8.317, 0.0], [-9.802, -8.317, 0.0], [-1.96, -2.772, 0.0], [-5.881, -2.772, 0.0], [-3.921, -1.386, 0.0], [-7.841, -1.386, 0.0], [-3.921, -6.931, 0.0], [-7.841, -6.931, 0.0], [-3.921, -5.545, 1.96], [-7.841, -5.545, 1.96], [0.0, 0.0, 1.96], [-3.921, 0.0, 1.96], [-5.881, -9.703, 1.96], [-9.802, -9.703, 1.96], [-1.96, -4.158, 1.96], [-5.881, -4.158, 1.96], [-1.96, -2.772, 3.921], [-5.881, -2.772, 3.921], [-9.802, -8.317, 3.921], [-5.881, -8.317, 3.921], [-3.921, -6.931, 3.921], [-7.841, -6.931, 3.921], [-7.841, -1.386, 3.921], [-3.921, -1.386, 3.921], [-0.019, 0.034, 5.815], [-3.913, 0.033, 5.862], [-7.845, -5.587, 5.989], [-3.929, -5.575, 5.902], [-1.959, -4.2, 5.885], [-5.885, -4.185, 5.886], [-9.81, -9.71, 5.838], [-5.888, -9.652, 5.925], [-7.812, -1.394, 7.698], [-5.841, -2.736, 7.796], [-9.763, -8.327, 7.771], [-3.87, -1.369, 7.791], [-1.921, -2.75, 7.792], [-3.919, -6.944, 7.893], [-5.944, -8.279, 7.938], [-7.888, -6.914, 8.06], [-3.9, -10.856, 9.408], [-3.853, -5.369, 9.787], [-9.688, -9.719, 9.716], [-5.914, -3.994, 9.829], [-3.879, -0.148, 9.861], [-5.918, -9.623, 9.992], [-2.29, -3.568, 10.004], [-8.328, -7.14, 10.59], [-4.048, -7.325, 11.133], [-8.0, -1.022, 11.307], [-7.552, -4.899, 11.308], [-4.089, -2.306, 11.28], [-2.079, -5.555, 11.72], [-9.95, -8.542, 11.854], [-6.355, -7.095, 12.08], [-2.624, -0.393, 12.038], [-6.407, -2.73, 12.125], [-5.375, -0.056, 12.238], [-1.51, -2.921, 12.458], [-4.921, -4.898, 12.465], [-4.957, -9.433, 12.584], [-8.698, -7.125, 13.147], [-7.7, -4.943, 13.733], [-7.66, -9.304, 13.736], [-3.943, -2.563, 13.707], [-7.782, -0.579, 13.793], [-3.738, -7.1, 13.711], [-10.295, -9.405, 14.384], [-2.507, -4.895, 14.347], [-2.546, -0.429, 14.503], [-6.309, -7.126, 14.581], [-6.507, -2.712, 14.658], [-1.329, -2.736, 15.286], [-5.094, -4.88, 15.402], [-8.936, -7.094, 15.51], [-5.054, -9.373, 15.403], [-5.157, -0.437, 15.423], [-3.633, -7.169, 16.298], [-7.706, -9.252, 16.483], [-7.723, -0.642, 16.539], [-3.713, -2.657, 16.306], [-7.75, -4.848, 16.627], [-2.508, -4.904, 17.049], [-6.185, -7.121, 17.283], [-10.302, -9.375, 17.109], [-2.484, -0.456, 17.106], [-6.086, -2.68, 17.39], [-4.802, -9.46, 18.158], [-4.812, -0.34, 18.183], [-8.736, -2.735, 18.204], [-4.797, -4.92, 18.161], [-8.765, -7.07, 18.31], [-3.563, -7.15, 18.902], [-7.131, -9.368, 19.224], [-7.112, -0.456, 19.244], [-3.542, -2.671, 18.922], [-7.069, -4.896, 19.304], [-1.846, -0.623, 19.791], [-5.854, -2.658, 20.054], [-1.846, -4.873, 19.766], [-5.883, -7.16, 20.008], [-9.713, -9.21, 19.868], [-4.468, -9.326, 20.908], [-4.44, -0.479, 20.948], [-8.216, -2.667, 21.072], [-4.452, -4.917, 20.911], [-8.226, -7.12, 21.124]]}, "structure_relaxed_in_r2scan": {"lattice_angstrom": [[-7.841, 0.0, 0.0], [-3.921, -11.089, 0.0], [0.276, -1.798, 37.912]], "species": ["Ta", "Ta", "Ta", "Ta", "Ta", "Ru", "Ru", "Ru", "Ru", "Ru", "Ta", "Ta", "Ta", "Ta", "Ta", "Ru", "Ru", "Ru", "Ru", "Ru", "Si", "Si", "Ge", "Si", "Ge", "Ge", "Ge", "Si", "Ru", "Ge", "Ge", "Ge", "Si", "Ge", "Si", "Si", "Ge", "Si", "Si", "Si", "Si", "Ge", "Si", "Ge", "Ge", "Ge", "Si", "Si", "Si", "Si", "Ge", "Ge", "Ge", "Ge", "Si", "Si", "Si", "Si", "Ge", "Ge", "Ge", "Ge", "Si", "Si", "Si", "Si", "Ge", "Ge", "Ge", "Ge", "Si", "Si", "Si", "Si", "Ge", "Ge", "Ge", "Ge", "Si", "Si", "Si", "Si", "Ge", "Ge", "Ge", "Ge", "Si", "Si", "Si", "Si", "Ge", "Ge", "Ge", "Ge", "Si", "Si", "Si", "Si", "Ge", "Ge", "Ge", "Ge", "Ge", "Si", "Si", "Ge", "Si", "Ge", "Si", "Ge", "Si", "Si", "Ge", "Ge", "Si", "Ge", "Ge", "Si", "Ge", "Ge", "Si", "Si", "Ru", "Ru", "Ru", "Ru", "Ru", "Ta", "Ta", "Ta", "Ta", "Si", "Ru", "Ru", "Ru", "Ru", "Ru", "Ta", "Ta", "Ta", "Ta", "Ta", "Ru", "Ru", "Ru", "Ru", "Ru", "Ta", "Ta", "Ta", "Ta", "Ta", "Ru", "Ru", "Ru", "Ru", "Ru", "Ta", "Ta", "Ta", "Ta", "Ta", "Ru", "Ru", "Ru", "Ru", "Ru", "Ta", "Ta", "Ta", "Ta", "Ta", "Ru", "Ru", "Ru", "Ru", "Ru"], "cartesian_positions_angstrom": [[-3.34, -0.937, -16.385], [-3.348, -5.298, -16.361], [-7.372, -7.614, -16.14], [-7.321, -3.108, -16.06], [-11.275, -9.678, -16.101], [-2.112, -3.096, -15.406], [-6.045, -9.774, -15.368], [-9.986, -7.522, -15.322], [-5.965, -0.927, -15.287], [-5.954, -5.277, -15.3], [-0.754, -0.869, -14.223], [-8.699, -9.904, -14.256], [-4.776, -7.521, -14.274], [-8.668, -5.386, -14.168], [-4.624, -3.044, -14.131], [-3.317, -5.187, -13.772], [-3.235, -0.855, -13.742], [-7.532, -7.788, -13.594], [-7.531, -3.085, -13.528], [-3.493, -9.679, -13.545], [-6.062, -9.877, -12.918], [-2.082, -3.215, -12.805], [-5.895, -5.494, -12.779], [-9.535, -8.58, -12.03], [-7.123, -0.873, -11.96], [-3.284, -6.844, -11.929], [-4.571, -1.17, -11.749], [-5.913, -3.174, -11.746], [-5.494, -7.954, -11.722], [-7.618, -6.899, -11.316], [-2.146, -3.941, -10.116], [-5.812, -9.704, -9.954], [-7.751, 0.026, -9.814], [-9.671, -9.663, -9.813], [-3.948, -5.639, -9.839], [-3.864, -0.032, -9.735], [-5.925, -4.251, -9.643], [-8.066, -5.341, -9.634], [-1.967, -2.794, -7.942], [-5.898, -8.325, -7.921], [-9.784, -8.312, -7.835], [-7.827, -1.404, -7.879], [-5.848, -2.755, -7.788], [-3.915, -6.958, -7.846], [-7.866, -6.901, -7.802], [-3.883, -1.39, -7.784], [-7.839, -5.53, -5.853], [-3.908, -5.555, -5.892], [-3.914, 0.016, -5.86], [-0.016, -0.014, -5.904], [-9.812, -9.717, -5.884], [-5.884, -9.682, -5.908], [-5.866, -4.167, -5.859], [-1.956, -4.143, -5.92], [-5.881, -2.772, -3.921], [-1.96, -2.772, -3.921], [-5.881, -8.317, -3.921], [-9.802, -8.317, -3.921], [-7.841, -6.931, -3.921], [-3.921, -6.931, -3.921], [-3.921, -1.386, -3.921], [-7.841, -1.386, -3.921], [-3.921, 0.0, -1.96], [0.0, 0.0, -1.96], [-3.921, -5.545, -1.96], [-7.841, -5.545, -1.96], [-5.881, -4.158, -1.96], [-1.96, -4.158, -1.96], [-5.881, -9.703, -1.96], [-9.802, -9.703, -1.96], [-5.881, -8.317, 0.0], [-9.802, -8.317, 0.0], [-1.96, -2.772, 0.0], [-5.881, -2.772, 0.0], [-3.921, -1.386, 0.0], [-7.841, -1.386, 0.0], [-3.921, -6.931, 0.0], [-7.841, -6.931, 0.0], [-3.921, -5.545, 1.96], [-7.841, -5.545, 1.96], [0.0, 0.0, 1.96], [-3.921, 0.0, 1.96], [-5.881, -9.703, 1.96], [-9.802, -9.703, 1.96], [-1.96, -4.158, 1.96], [-5.881, -4.158, 1.96], [-1.96, -2.772, 3.921], [-5.881, -2.772, 3.921], [-9.802, -8.317, 3.921], [-5.881, -8.317, 3.921], [-3.921, -6.931, 3.921], [-7.841, -6.931, 3.921], [-7.841, -1.386, 3.921], [-3.921, -1.386, 3.921], [-0.011, 0.03, 5.803], [-3.903, 0.034, 5.864], [-7.848, -5.566, 5.967], [-3.929, -5.569, 5.9], [-1.962, -4.192, 5.889], [-5.886, -4.175, 5.888], [-9.806, -9.714, 5.839], [-5.876, -9.656, 5.916], [-7.814, -1.391, 7.685], [-5.836, -2.724, 7.795], [-9.734, -8.329, 7.765], [-3.864, -1.37, 7.801], [-1.918, -2.753, 7.804], [-3.907, -6.951, 7.896], [-5.946, -8.271, 7.908], [-7.876, -6.894, 8.024], [-3.914, -10.828, 9.363], [-3.846, -5.344, 9.772], [-9.689, -9.721, 9.72], [-5.932, -4.063, 9.773], [-3.884, -0.137, 9.868], [-5.944, -9.614, 9.934], [-2.28, -3.57, 10.029], [-8.35, -7.106, 10.556], [-4.035, -7.318, 11.114], [-7.966, -1.012, 11.261], [-7.527, -4.856, 11.296], [-4.099, -2.269, 11.254], [-2.049, -5.559, 11.653], [-9.968, -8.551, 11.862], [-6.369, -7.118, 12.009], [-2.52, -0.35, 11.979], [-6.397, -2.718, 12.053], [-5.375, -0.082, 12.322], [-1.481, -2.844, 12.468], [-4.937, -4.911, 12.511], [-4.999, -9.396, 12.598], [-8.706, -7.099, 13.129], [-7.676, -4.93, 13.699], [-7.656, -9.286, 13.698], [-3.968, -2.597, 13.641], [-7.755, -0.527, 13.726], [-3.739, -7.093, 13.685], [-10.293, -9.374, 14.39], [-2.496, -4.88, 14.292], [-2.572, -0.409, 14.459], [-6.316, -7.092, 14.569], [-6.512, -2.693, 14.656], [-1.345, -2.727, 15.219], [-5.082, -4.878, 15.37], [-8.934, -7.069, 15.48], [-5.054, -9.346, 15.35], [-5.147, -0.438, 15.356], [-3.656, -7.152, 16.283], [-7.719, -9.24, 16.448], [-7.74, -0.637, 16.501], [-3.718, -2.648, 16.278], [-7.746, -4.793, 16.573], [-2.504, -4.89, 17.022], [-6.204, -7.11, 17.217], [-10.311, -9.368, 17.062], [-2.492, -0.449, 17.065], [-6.093, -2.677, 17.338], [-4.823, -9.494, 18.114], [-4.837, -0.314, 18.127], [-8.751, -2.716, 18.157], [-4.806, -4.911, 18.12], [-8.792, -7.059, 18.259], [-3.574, -7.154, 18.872], [-7.172, -9.353, 19.173], [-7.141, -0.449, 19.203], [-3.554, -2.67, 18.901], [-7.108, -4.892, 19.231], [-1.881, -0.628, 19.751], [-5.887, -2.648, 19.992], [-1.883, -4.86, 19.718], [-5.907, -7.158, 19.933], [-9.736, -9.204, 19.819], [-4.514, -9.332, 20.878], [-4.493, -0.473, 20.91], [-8.264, -2.663, 21.028], [-4.49, -4.913, 20.859], [-8.257, -7.132, 21.05]]}}, {"contact_face": "(100)", "contact_strains_percent": [-0.4, -5.9], "area_angstrom2": 87.0, "formula": "Ge51Ru47Si53Ta36", "electron_barrier_eV": 0.76, "hole_barrier_eV": 0.27, "interface_energy_J_per_m2": 0.04, "rough_electron_barriers_at_the_semiconductors_upper_and_lower_faces_from_the_field_in_its_middle_eV": [0.85, 0.67], "k_mesh": [4, 2, 1], "largest_force_eV_per_angstrom": 0.097, "relaxation_settled": true, "thickest_mixed_layer_angstrom": 2.1, "contact_atoms": 83, "contact_atoms_over_3.6_angstrom_from_the_semiconductors": 47, "structure_from_the_learned_potential": {"lattice_angstrom": [[3.921, 5.545, 0.0], [-11.762, 5.545, 0.0], [-2.207, 2.263, 39.196]], "species": ["Ru", "Ru", "Ru", "Ru", "Ru", "Ru", "Ru", "Ru", "Ru", "Ta", "Ta", "Ta", "Ta", "Ta", "Ta", "Ta", "Ta", "Ta", "Ru", "Ru", "Ru", "Ru", "Ru", "Ru", "Ru", "Si", "Ru", "Ru", "Si", "Ge", "Si", "Ge", "Ru", "Si", "Ge", "Ge", "Ge", "Si", "Ge", "Si", "Ge", "Si", "Si", "Ge", "Si", "Ge", "Ge", "Si", "Si", "Si", "Ge", "Ge", "Si", "Si", "Si", "Si", "Ge", "Ge", "Ge", "Ge", "Si", "Si", "Si", "Si", "Ge", "Ge", "Ge", "Ge", "Si", "Si", "Si", "Si", "Ge", "Ge", "Ge", "Ge", "Si", "Si", "Si", "Si", "Ge", "Ge", "Ge", "Ge", "Si", "Si", "Si", "Si", "Ge", "Ge", "Ge", "Ge", "Si", "Si", "Si", "Si", "Ge", "Ge", "Ge", "Ge", "Si", "Si", "Si", "Si", "Ge", "Ge", "Ge", "Ge", "Si", "Ge", "Ge", "Si", "Ge", "Si", "Si", "Ge", "Ge", "Ge", "Si", "Si", "Ge", "Si", "Ge", "Ru", "Ge", "Ge", "Si", "Si", "Si", "Si", "Ge", "Si", "Ru", "Ru", "Si", "Ru", "Ru", "Ru", "Ru", "Ru", "Ru", "Ru", "Ta", "Ta", "Ta", "Ta", "Ta", "Ta", "Ta", "Ta", "Ta", "Ru", "Ru", "Ru", "Ru", "Ru", "Ru", "Ru", "Ru", "Ru", "Ta", "Ta", "Ta", "Ta", "Ta", "Ta", "Ta", "Ta", "Ta", "Ru", "Ru", "Ru", "Ru", "Ru", "Ru", "Ru", "Ru", "Ru", "Ta", "Ta", "Ta", "Ta", "Ta", "Ta", "Ta", "Ta", "Ta"], "cartesian_positions_angstrom": [[-0.386, 6.571, -16.543], [-1.845, 2.48, -16.569], [-8.201, 9.823, -16.712], [-6.931, 6.842, -16.686], [-9.49, 5.405, -16.737], [-3.015, 5.29, -16.474], [0.8, 3.661, -16.516], [-4.304, 8.159, -16.561], [-5.605, 3.963, -16.436], [-0.089, 1.038, -15.372], [-9.174, 7.675, -15.344], [-6.427, 9.007, -15.096], [-7.663, 4.791, -14.995], [-4.947, 6.083, -14.886], [-2.164, 7.375, -14.811], [-1.049, 4.394, -14.758], [-3.52, 3.072, -14.62], [1.338, 5.776, -14.398], [-8.409, 9.694, -13.701], [0.818, 2.957, -13.602], [-7.136, 6.927, -13.6], [-9.779, 5.624, -13.588], [-4.446, 8.258, -13.483], [-5.742, 4.043, -13.368], [-3.018, 5.447, -13.338], [-0.31, 0.943, -12.852], [-0.487, 7.002, -12.649], [-1.945, 2.667, -12.51], [-9.123, 7.763, -12.274], [-7.769, 4.896, -12.058], [-2.681, 7.612, -12.026], [-0.506, 4.532, -12.011], [1.791, 5.499, -11.714], [-5.978, 7.803, -11.721], [-3.948, 3.875, -11.605], [-7.07, 9.954, -11.63], [-1.959, 1.824, -10.077], [0.067, 5.656, -9.892], [-9.682, 7.081, -9.913], [-0.023, 0.224, -9.826], [-2.055, 6.866, -9.806], [-7.885, 5.504, -9.717], [-3.929, 5.34, -9.68], [-5.855, 6.747, -9.626], [-1.926, 2.793, -7.871], [-7.814, 9.807, -7.896], [0.022, 4.226, -7.917], [-9.763, 8.412, -7.922], [-1.982, 8.257, -7.843], [-5.913, 8.31, -7.826], [-7.857, 4.091, -7.807], [-3.932, 4.067, -7.714], [-7.862, 5.546, -5.885], [-3.942, 5.545, -5.847], [0.034, 0.017, -5.885], [0.012, 5.538, -5.902], [-5.906, 6.931, -5.867], [-1.966, 6.9, -5.87], [-9.788, 6.987, -5.934], [-1.933, 1.379, -5.906], [-5.881, 8.317, -3.921], [-5.881, 2.772, -3.921], [1.96, 2.772, -3.921], [-1.96, 2.772, -3.921], [-7.841, 4.158, -3.921], [-3.921, 4.158, -3.921], [-7.841, 9.703, -3.921], [0.0, 4.158, -3.921], [-7.841, 5.545, -1.96], [-3.921, 5.545, -1.96], [0.0, 0.0, -1.96], [0.0, 5.545, -1.96], [-5.881, 6.931, -1.96], [-1.96, 6.931, -1.96], [-9.802, 6.931, -1.96], [-1.96, 1.386, -1.96], [-5.881, 8.317, 0.0], [-5.881, 2.772, 0.0], [1.96, 2.772, 0.0], [-1.96, 2.772, 0.0], [-7.841, 4.158, 0.0], [-3.921, 4.158, 0.0], [-7.841, 9.703, 0.0], [0.0, 4.158, 0.0], [-7.841, 5.545, 1.96], [-3.921, 5.545, 1.96], [0.0, 0.0, 1.96], [0.0, 5.545, 1.96], [-5.881, 6.931, 1.96], [-1.96, 6.931, 1.96], [-9.802, 6.931, 1.96], [-1.96, 1.386, 1.96], [-5.881, 8.317, 3.921], [-5.881, 2.772, 3.921], [1.96, 2.772, 3.921], [-1.96, 2.772, 3.921], [-7.841, 4.158, 3.921], [-3.921, 4.158, 3.921], [-7.841, 9.703, 3.921], [0.0, 4.158, 3.921], [-7.863, 5.565, 5.863], [-3.903, 5.559, 5.915], [0.002, -0.027, 5.882], [-0.016, 5.513, 5.921], [-5.88, 6.928, 5.906], [-1.936, 6.956, 5.933], [-9.83, 6.948, 5.886], [-1.965, 1.322, 5.798], [-1.903, 2.72, 7.682], [-7.839, 4.173, 7.802], [-3.847, 4.092, 7.825], [1.869, 2.844, 7.816], [-7.868, 9.669, 7.843], [-5.865, 8.302, 7.892], [-1.965, 8.358, 7.934], [-0.051, 4.283, 8.007], [-2.151, 1.252, 9.561], [-9.964, 6.894, 9.645], [-8.018, 5.57, 9.714], [3.821, 5.483, 9.852], [-2.831, 4.943, 9.938], [-1.968, 7.287, 10.03], [-6.17, 7.127, 10.003], [-0.325, 5.485, 10.197], [-1.41, 3.122, 11.278], [-7.31, 8.965, 11.398], [-0.123, 7.418, 11.635], [-8.171, 4.342, 11.699], [-5.73, 5.286, 11.79], [-3.396, 6.386, 11.835], [1.114, 4.805, 12.001], [-9.812, 7.296, 12.004], [-2.292, 8.425, 12.296], [-3.605, 4.118, 12.387], [-0.339, 0.517, 12.343], [-5.184, 7.748, 12.399], [-1.112, 5.715, 13.095], [-7.679, 6.372, 13.118], [-10.146, 4.874, 13.191], [-2.392, 1.534, 13.368], [0.116, 2.852, 13.32], [-8.86, 9.198, 13.316], [-5.504, 5.256, 14.423], [-7.951, 3.952, 14.428], [-4.636, 2.445, 14.51], [-3.235, 6.67, 14.493], [-1.988, 3.777, 14.644], [-6.728, 8.218, 14.55], [0.935, 4.949, 14.864], [-9.699, 7.098, 14.668], [-0.418, 0.452, 14.936], [-10.132, 4.699, 16.159], [-1.181, 5.843, 16.294], [-2.553, 1.744, 16.334], [-7.601, 6.13, 16.155], [0.059, 2.888, 16.301], [-8.87, 9.068, 16.241], [-3.768, 4.526, 16.436], [-4.99, 7.42, 16.36], [-6.345, 3.198, 16.407], [-7.057, 8.269, 17.77], [-0.644, 0.319, 17.69], [-3.091, 6.619, 17.894], [-8.337, 4.056, 17.814], [-9.852, 6.973, 17.607], [0.871, 4.863, 17.958], [-4.397, 2.408, 17.929], [-5.739, 5.341, 17.843], [-1.662, 3.716, 18.086], [-7.762, 6.177, 19.306], [-8.98, 8.952, 19.332], [-3.838, 4.574, 19.549], [-5.134, 7.477, 19.455], [-10.356, 4.851, 19.34], [0.174, 2.284, 19.394], [-1.272, 6.022, 19.586], [-6.435, 3.262, 19.529], [-2.589, 1.608, 19.498], [-7.116, 8.318, 21.032], [-0.749, 0.142, 20.737], [-3.217, 6.732, 21.134], [-8.462, 4.096, 21.08], [-9.731, 6.952, 20.946], [0.626, 4.566, 20.797], [-4.354, 2.455, 21.347], [-5.918, 5.424, 21.085], [-1.79, 3.618, 21.144]]}, "structure_relaxed_in_r2scan": {"lattice_angstrom": [[3.921, 5.545, 0.0], [-11.762, 5.545, 0.0], [-2.103, 2.28, 39.178]], "species": ["Ru", "Ru", "Ru", "Ru", "Ru", "Ru", "Ru", "Ru", "Ru", "Ta", "Ta", "Ta", "Ta", "Ta", "Ta", "Ta", "Ta", "Ta", "Ru", "Ru", "Ru", "Ru", "Ru", "Ru", "Ru", "Si", "Ru", "Ru", "Si", "Ge", "Si", "Ge", "Ru", "Si", "Ge", "Ge", "Ge", "Si", "Ge", "Si", "Ge", "Si", "Si", "Ge", "Si", "Ge", "Ge", "Si", "Si", "Si", "Ge", "Ge", "Si", "Si", "Si", "Si", "Ge", "Ge", "Ge", "Ge", "Si", "Si", "Si", "Si", "Ge", "Ge", "Ge", "Ge", "Si", "Si", "Si", "Si", "Ge", "Ge", "Ge", "Ge", "Si", "Si", "Si", "Si", "Ge", "Ge", "Ge", "Ge", "Si", "Si", "Si", "Si", "Ge", "Ge", "Ge", "Ge", "Si", "Si", "Si", "Si", "Ge", "Ge", "Ge", "Ge", "Si", "Si", "Si", "Si", "Ge", "Ge", "Ge", "Ge", "Si", "Ge", "Ge", "Si", "Ge", "Si", "Si", "Ge", "Ge", "Ge", "Si", "Si", "Ge", "Si", "Ge", "Ru", "Ge", "Ge", "Si", "Si", "Si", "Si", "Ge", "Si", "Ru", "Ru", "Si", "Ru", "Ru", "Ru", "Ru", "Ru", "Ru", "Ru", "Ta", "Ta", "Ta", "Ta", "Ta", "Ta", "Ta", "Ta", "Ta", "Ru", "Ru", "Ru", "Ru", "Ru", "Ru", "Ru", "Ru", "Ru", "Ta", "Ta", "Ta", "Ta", "Ta", "Ta", "Ta", "Ta", "Ta", "Ru", "Ru", "Ru", "Ru", "Ru", "Ru", "Ru", "Ru", "Ru", "Ta", "Ta", "Ta", "Ta", "Ta", "Ta", "Ta", "Ta", "Ta"], "cartesian_positions_angstrom": [[-0.408, 6.597, -16.56], [-1.85, 2.496, -16.57], [-8.261, 9.852, -16.67], [-6.982, 6.781, -16.661], [-9.555, 5.388, -16.704], [-3.05, 5.29, -16.538], [0.809, 3.633, -16.518], [-4.349, 8.121, -16.597], [-5.651, 3.937, -16.572], [-0.08, 1.047, -15.366], [-9.208, 7.631, -15.313], [-6.496, 8.978, -15.101], [-7.719, 4.743, -15.012], [-4.999, 6.067, -14.938], [-2.199, 7.384, -14.85], [-1.028, 4.43, -14.786], [-3.529, 3.08, -14.69], [1.352, 5.794, -14.472], [-8.42, 9.653, -13.591], [0.836, 2.957, -13.572], [-7.151, 6.885, -13.558], [-9.78, 5.565, -13.514], [-4.476, 8.235, -13.469], [-5.759, 4.017, -13.404], [-3.065, 5.431, -13.418], [-0.291, 0.943, -12.847], [-0.508, 7.002, -12.723], [-1.979, 2.707, -12.602], [-9.11, 7.7, -12.252], [-7.757, 4.861, -12.06], [-2.722, 7.53, -12.048], [-0.458, 4.541, -12.052], [1.806, 5.586, -11.669], [-6.001, 7.79, -11.694], [-4.002, 3.958, -11.635], [-7.047, 9.938, -11.564], [-2.003, 1.909, -10.104], [0.06, 5.687, -9.882], [-9.7, 7.054, -9.904], [-0.063, 0.222, -9.803], [-2.068, 6.873, -9.81], [-7.884, 5.48, -9.721], [-3.938, 5.317, -9.66], [-5.859, 6.739, -9.606], [-1.924, 2.814, -7.856], [-7.822, 9.802, -7.88], [0.027, 4.236, -7.91], [-9.766, 8.402, -7.909], [-1.987, 8.254, -7.82], [-5.915, 8.303, -7.812], [-7.862, 4.084, -7.803], [-3.938, 4.066, -7.69], [-7.864, 5.542, -5.888], [-3.948, 5.547, -5.836], [0.027, 0.012, -5.877], [0.012, 5.546, -5.892], [-5.912, 6.931, -5.86], [-1.97, 6.897, -5.861], [-9.795, 6.982, -5.929], [-1.932, 1.381, -5.906], [-5.881, 8.317, -3.921], [-5.881, 2.772, -3.921], [1.96, 2.772, -3.921], [-1.96, 2.772, -3.921], [-7.841, 4.158, -3.921], [-3.921, 4.158, -3.921], [-7.841, 9.703, -3.921], [0.0, 4.158, -3.921], [-7.841, 5.545, -1.96], [-3.921, 5.545, -1.96], [0.0, 0.0, -1.96], [0.0, 5.545, -1.96], [-5.881, 6.931, -1.96], [-1.96, 6.931, -1.96], [-9.802, 6.931, -1.96], [-1.96, 1.386, -1.96], [-5.881, 8.317, 0.0], [-5.881, 2.772, 0.0], [1.96, 2.772, 0.0], [-1.96, 2.772, 0.0], [-7.841, 4.158, 0.0], [-3.921, 4.158, 0.0], [-7.841, 9.703, 0.0], [0.0, 4.158, 0.0], [-7.841, 5.545, 1.96], [-3.921, 5.545, 1.96], [0.0, 0.0, 1.96], [0.0, 5.545, 1.96], [-5.881, 6.931, 1.96], [-1.96, 6.931, 1.96], [-9.802, 6.931, 1.96], [-1.96, 1.386, 1.96], [-5.881, 8.317, 3.921], [-5.881, 2.772, 3.921], [1.96, 2.772, 3.921], [-1.96, 2.772, 3.921], [-7.841, 4.158, 3.921], [-3.921, 4.158, 3.921], [-7.841, 9.703, 3.921], [0.0, 4.158, 3.921], [-7.863, 5.56, 5.851], [-3.916, 5.57, 5.904], [0.012, -0.011, 5.877], [-0.015, 5.51, 5.9], [-5.896, 6.935, 5.903], [-1.938, 6.947, 5.919], [-9.819, 6.96, 5.887], [-1.965, 1.316, 5.785], [-1.914, 2.737, 7.655], [-7.848, 4.154, 7.769], [-3.861, 4.101, 7.817], [1.89, 2.861, 7.81], [-7.868, 9.703, 7.857], [-5.882, 8.304, 7.889], [-1.969, 8.338, 7.92], [-0.051, 4.27, 7.966], [-2.186, 1.27, 9.526], [-9.923, 6.919, 9.638], [-8.024, 5.523, 9.68], [3.821, 5.579, 9.849], [-2.833, 4.965, 9.931], [-1.975, 7.29, 10.037], [-6.198, 7.106, 10.008], [-0.316, 5.502, 10.152], [-1.428, 3.196, 11.271], [-7.269, 8.929, 11.402], [-0.108, 7.416, 11.628], [-8.209, 4.323, 11.668], [-5.715, 5.295, 11.882], [-3.375, 6.364, 11.863], [1.08, 4.728, 11.947], [-9.689, 7.292, 11.991], [-2.268, 8.451, 12.25], [-3.576, 4.083, 12.418], [-0.262, 0.488, 12.276], [-5.163, 7.695, 12.448], [-1.076, 5.687, 13.045], [-7.669, 6.293, 13.122], [-10.135, 4.838, 13.163], [-2.324, 1.424, 13.27], [0.15, 2.781, 13.229], [-8.867, 9.243, 13.262], [-5.513, 5.284, 14.529], [-7.952, 3.904, 14.445], [-4.611, 2.426, 14.476], [-3.174, 6.615, 14.534], [-1.928, 3.706, 14.618], [-6.746, 8.205, 14.55], [0.956, 4.908, 14.871], [-9.689, 7.078, 14.705], [-0.396, 0.425, 14.964], [-10.116, 4.688, 16.188], [-1.132, 5.83, 16.281], [-2.516, 1.704, 16.29], [-7.584, 6.103, 16.211], [0.083, 2.809, 16.286], [-8.856, 9.059, 16.249], [-3.718, 4.504, 16.362], [-4.965, 7.422, 16.348], [-6.314, 3.179, 16.394], [-7.071, 8.232, 17.764], [-0.606, 0.253, 17.732], [-3.033, 6.62, 17.867], [-8.317, 4.042, 17.802], [-9.866, 6.961, 17.634], [0.926, 4.84, 17.953], [-4.319, 2.408, 17.889], [-5.683, 5.336, 17.809], [-1.594, 3.702, 18.045], [-7.704, 6.131, 19.411], [-8.959, 8.926, 19.352], [-3.776, 4.577, 19.503], [-5.082, 7.487, 19.468], [-10.31, 4.782, 19.39], [0.18, 2.299, 19.389], [-1.203, 6.005, 19.519], [-6.38, 3.277, 19.5], [-2.54, 1.57, 19.459], [-7.122, 8.299, 21.006], [-0.768, 0.125, 20.748], [-3.064, 6.729, 21.099], [-8.377, 4.056, 21.053], [-9.785, 6.932, 20.933], [0.678, 4.556, 20.823], [-4.252, 2.456, 21.301], [-5.746, 5.413, 21.037], [-1.716, 3.626, 21.102]]}}], "notes_on_the_results": {"notes": ["in 1 of its 4 cells the two crystals have mixed, so the interface isn't abrupt: the barrier there is that of the mixed layer found, and not of the contact's own crystal and face, and the interface energy includes the heat of that reaction, as far as this thin cell and short search let it go", "the search could add or remove atoms at the chemical potentials given, as if from a reservoir, and the interface energy includes what that gained; had the two crystals been their only source, with pure elements left over, the same cells would give 0.41 J/m², or less if those elements reacted in turn", "the learned potential has this contact's own cell up to 4% from r²SCAN's, so its choice of cells, and the strain energy that the interface energy rests on, are less sure"]}, "run_times": ["structure search with the learned potential PET-MAD, 8 runs (85 to 187 atoms): 390 to 1,165 s each on 16 vCPUs (AMD EPYC, Intel Xeon).", "r²SCAN relaxation in our DFT code, 4 runs (177 to 187 atoms): 396 to 642 s each on 16 vCPUs (AMD EPYC, Intel Xeon).", "r²SCAN single point in our DFT code (186 atoms): 1,555 s on 60 vCPUs (Intel Xeon).", "r²SCAN single point in our DFT code (185 atoms): 348 s on 60 vCPUs (Intel Xeon).", "r²SCAN single point in our DFT code, 2 runs (177 to 187 atoms): 160 to 193 s each on 16 vCPUs (AMD EPYC)."]}